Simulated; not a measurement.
{"series": "an impurity on one Ga site of amorphous InGa₃Zn₂O₈ (at atom Ga31) in a stack of amorphous HfO₂ on amorphous InGa₃Zn₂O₈, by its element", "what_changes": "its element", "about": "These values are gathered from the members' own records, and the series may have further members that aren't given here. A pair of members is compared in the methods that have both. The methods disagree on it if two put it in opposite orders, each by more than any stated margin, and it's otherwise too close to tell if one is within that margin. Signs are counted likewise. A percentage is null where the mean size is within the margin. Agreement between methods doesn't show that they're right.", "quantities": [{"quantity": "the formation energy of charge 0, in eV, with atoms exchanged with their elements", "methods_and_checks": ["Plane-wave PAW DFT, with waves that fade out about a cutoff of 510 eV and end at 561, the one k-point (¼, ¼, ¼) and 0.01 eV of Gaussian smearing. The meta-GGA r²SCAN and the screened hybrid HSE06 each relaxed all the atoms, at a fixed lattice. Each cell is a periodic stack of 200 to 350 atoms or so, and a charge's images are corrected for in a model of layered dielectrics. Each charge has the lowest form that a search found near that site with the charge kept at the defect. Where a level lies outside the stack's gap, one of its charges is only metastable, and may lie several eV over a form that gives its carrier to the bands. A layer's band edges are calculated apart, in the same functional on a k-mesh, and lined up by the potential at its inner atoms. They are the bulk material's, and lack a thin layer's confinement, though a monolayer's are those of the lone sheet. A crystal's have r²SCAN's shift from spin–orbit coupling, which nothing else has, and a glass's lie in the tails of its bands. Against 10 measured levels of dangling bonds at Si and SiC under SiO₂, HSE06 was 0.58 eV off on average (28% of the gap). That failed our check, as it did no better between like cases than predicting no change. On Si its +1/0 levels were on average 0.31 eV too low (28%), and its 0/−1 levels 0.13 eV too high (12%). On SiC those of a C adatom over a second-layer C, which may not be the measured centre, were 2.01 eV too high (62%). Against 46 measured levels of main-group defects in bulk crystals, placed in the middle of such stacks' channels, HSE06 gave a value for 43, and was 0.13 eV off on average (7% of the gap). That missed our marks, but beat predicting no change between like cases. Against 24 measured levels of transition metals placed likewise, HSE06 was 0.18 eV off on average (13% of the gap). That passed our check. Against 9 measured levels in insulators, which are less surely assigned, HSE06 gave a value for 7, and was 0.54 eV off on average (8% of the insulator's calculated gap), mostly too low. That missed our marks, but beat predicting no change between like cases. Against 36 measured valence offsets at insulators, HSE06 was 0.73 eV off on average (36% of their size), mostly too low. That missed our marks, but beat predicting no change between like cases. HSE06's isotropic hyperfine couplings were a median of 22% from 9 measured ones. That missed our marks, but beat predicting no change between like cases."], "members": [{"member": "Al in place of Ga, 0.6 Å into the amorphous InGa₃Zn₂O₈ from interface 2, amorphous InGa₃Zn₂O₈ over amorphous HfO₂ (at Ga31, which was bonded to four O)", "HSE06": -2.72, "HISS": -2.88, "r²SCAN": -2.79}, {"member": "Cu in place of Ga, 0.5 Å into the amorphous InGa₃Zn₂O₈ from interface 2, amorphous InGa₃Zn₂O₈ over amorphous HfO₂ (at Ga31, which was bonded to four O)", "note": "In HSE06 these atoms have left their sites in the clean stack, by up to 1.7 Å: in charge +2, O75. The energies and levels of such a charge include that rearrangement. In charge 0 the atoms ended in different forms in HSE06 and r²SCAN, so part of their difference is one of structure. In HSE06's charge +2 and +1 the stack's own anions have bonded to each other (O61–O75), which takes two holes. A level that makes such a bond may be the stack's own, and the search reaches it beside only some defects.", "HSE06": 4.61, "HISS": 4.99, "r²SCAN": 4.3}, {"member": "Fe in place of Ga, 0.6 Å into the amorphous InGa₃Zn₂O₈ from interface 2, amorphous InGa₃Zn₂O₈ over amorphous HfO₂ (at Ga31, which was bonded to four O)", "HSE06": 0.74, "HISS": 0.6, "r²SCAN": 1.29}, {"member": "Mg in place of Ga, 0.5 Å into the amorphous InGa₃Zn₂O₈ from interface 2, amorphous InGa₃Zn₂O₈ over amorphous HfO₂ (at Ga31, which was bonded to four O)", "note": "In HSE06's charge +1 the stack's own anions have bonded to each other (O61–O75), which takes two holes. A level that makes such a bond may be the stack's own, and the search reaches it beside only some defects.", "HSE06": 0.08, "HISS": 0.15, "r²SCAN": -0.16}, {"member": "Sn in place of Ga, 0.4 Å into the amorphous InGa₃Zn₂O₈ from interface 2, amorphous InGa₃Zn₂O₈ over amorphous HfO₂ (at Ga31, which was bonded to four O)", "note": "A cell of twice the area moves HSE06's energy of charge −1 by -0.31 eV, so the values aren't converged to better than that. In a cell of twice the area, charge −1 relaxed to other bonds, which is part of its change there.", "HSE06": 2.73, "HISS": 2.95}, {"member": "Ti in place of Ga, 0.5 Å into the amorphous InGa₃Zn₂O₈ from interface 2, amorphous InGa₃Zn₂O₈ over amorphous HfO₂ (at Ga31, which was bonded to four O)", "note": "In HSE06's charge +1 and 0 the stack has rebonded well beyond the defect, and an atom over 5 Å away has moved by over 1 Å. Its energy and levels include that rearrangement. In HSE06's charge +1 and 0 the atoms that have moved or rebonded reach nearly or right across the cell, so that form may need its own periodic images. ", "HSE06": -2.26, "HISS": -2.79}, {"member": "W in place of Ga, 0.9 Å into the amorphous InGa₃Zn₂O₈ from interface 2, amorphous InGa₃Zn₂O₈ over amorphous HfO₂ (at Ga31, which was bonded to four O)", "note": "In HSE06 these atoms have left their sites in the clean stack, by up to 1.9 Å: in charge +3, O75 and O234; in charge +2, O234. The energies and levels of such a charge include that rearrangement. In HSE06's charge +3 the atoms that have moved or rebonded reach nearly or right across the cell, so that form may need its own periodic images. A cell of twice the area gave no check of it. In a cell of twice the area, charge −1 didn't stay at the defect or gave no result, so it may be bound only by the small cell.", "HSE06": 2.63, "HISS": 2.69, "r²SCAN": 2.51}], "agreement": {"margin": 0.05, "all methods": {"on_each_member's_sign": {"agree": 6, "disagree": 1}, "on_each_pair's_order": {"agree": 21, "disagree": 0}}, "HISS against HSE06": {"on_each_member's_sign": {"agree": 7, "disagree": 0}, "on_each_pair's_order": {"agree": 21, "disagree": 0}, "mean_difference": -0.0143, "mean_absolute_difference_as_percent_of_the_mean_size": 9.9, "mean_absolute_difference_in_changes_between_members_as_percent_of_their_mean_size": 10.7}, "r²SCAN against HSE06": {"on_each_member's_sign": {"agree": 4, "disagree": 1}, "on_each_pair's_order": {"agree": 10, "disagree": 0}, "mean_difference": -0.038, "mean_absolute_difference_as_percent_of_the_mean_size": 12.0, "mean_absolute_difference_in_changes_between_members_as_percent_of_their_mean_size": 11.0}}}, {"quantity": "the level +2/+1, in eV over the valence edge of amorphous InGa₃Zn₂O₈", "methods_and_checks": ["Plane-wave PAW DFT, with waves that fade out about a cutoff of 510 eV and end at 561, the one k-point (¼, ¼, ¼) and 0.01 eV of Gaussian smearing. The meta-GGA r²SCAN and the screened hybrid HSE06 each relaxed all the atoms, at a fixed lattice. Each cell is a periodic stack of 200 to 350 atoms or so, and a charge's images are corrected for in a model of layered dielectrics. Each charge has the lowest form that a search found near that site with the charge kept at the defect. Where a level lies outside the stack's gap, one of its charges is only metastable, and may lie several eV over a form that gives its carrier to the bands. A layer's band edges are calculated apart, in the same functional on a k-mesh, and lined up by the potential at its inner atoms. They are the bulk material's, and lack a thin layer's confinement, though a monolayer's are those of the lone sheet. A crystal's have r²SCAN's shift from spin–orbit coupling, which nothing else has, and a glass's lie in the tails of its bands. Against 10 measured levels of dangling bonds at Si and SiC under SiO₂, HSE06 was 0.58 eV off on average (28% of the gap). That failed our check, as it did no better between like cases than predicting no change. On Si its +1/0 levels were on average 0.31 eV too low (28%), and its 0/−1 levels 0.13 eV too high (12%). On SiC those of a C adatom over a second-layer C, which may not be the measured centre, were 2.01 eV too high (62%). Against 46 measured levels of main-group defects in bulk crystals, placed in the middle of such stacks' channels, HSE06 gave a value for 43, and was 0.13 eV off on average (7% of the gap). That missed our marks, but beat predicting no change between like cases. Against 24 measured levels of transition metals placed likewise, HSE06 was 0.18 eV off on average (13% of the gap). That passed our check. Against 9 measured levels in insulators, which are less surely assigned, HSE06 gave a value for 7, and was 0.54 eV off on average (8% of the insulator's calculated gap), mostly too low. That missed our marks, but beat predicting no change between like cases. Against 36 measured valence offsets at insulators, HSE06 was 0.73 eV off on average (36% of their size), mostly too low. That missed our marks, but beat predicting no change between like cases. HSE06's isotropic hyperfine couplings were a median of 22% from 9 measured ones. That missed our marks, but beat predicting no change between like cases."], "members": [{"member": "Cu in place of Ga, 0.5 Å into the amorphous InGa₃Zn₂O₈ from interface 2, amorphous InGa₃Zn₂O₈ over amorphous HfO₂ (at Ga31, which was bonded to four O)", "note": "In HSE06 these atoms have left their sites in the clean stack, by up to 1.7 Å: in charge +2, O75. The energies and levels of such a charge include that rearrangement. In charge 0 the atoms ended in different forms in HSE06 and r²SCAN, so part of their difference is one of structure. In HSE06's charge +2 and +1 the stack's own anions have bonded to each other (O61–O75), which takes two holes. A level that makes such a bond may be the stack's own, and the search reaches it beside only some defects.", "HSE06": 0.23, "HISS": 0.39, "TASK": -0.06, "r²SCAN": -0.04}, {"member": "W in place of Ga, 0.9 Å into the amorphous InGa₃Zn₂O₈ from interface 2, amorphous InGa₃Zn₂O₈ over amorphous HfO₂ (at Ga31, which was bonded to four O)", "note": "In HSE06 these two charges are never the lowest together. In HSE06 these atoms have left their sites in the clean stack, by up to 1.9 Å: in charge +3, O75 and O234; in charge +2, O234. The energies and levels of such a charge include that rearrangement. In HSE06's charge +3 the atoms that have moved or rebonded reach nearly or right across the cell, so that form may need its own periodic images. A cell of twice the area gave no check of it. In a cell of twice the area, charge −1 didn't stay at the defect or gave no result, so it may be bound only by the small cell.", "HSE06": 3.65, "HISS": 4.42, "TASK": 3.01, "r²SCAN": 2.62}], "agreement": {"margin": 0.05, "HISS against HSE06": {"on_each_member's_sign": {"agree": 2, "disagree": 0}, "on_each_pair's_order": {"agree": 1, "disagree": 0}, "mean_difference": 0.465, "mean_absolute_difference_as_percent_of_the_mean_size": 24.0, "mean_absolute_difference_in_changes_between_members_as_percent_of_their_mean_size": 17.8}, "TASK against HSE06": {"on_each_member's_sign": {"agree": 1, "disagree": 1}, "on_each_pair's_order": {"agree": 1, "disagree": 0}, "mean_difference": -0.465, "mean_absolute_difference_as_percent_of_the_mean_size": 24.0, "mean_absolute_difference_in_changes_between_members_as_percent_of_their_mean_size": 10.2}, "r²SCAN against HSE06": {"on_each_member's_sign": {"agree": 1, "disagree": 0, "too_close_to_tell": 1}, "on_each_pair's_order": {"agree": 1, "disagree": 0}, "mean_difference": -0.65, "mean_absolute_difference_as_percent_of_the_mean_size": 33.5, "mean_absolute_difference_in_changes_between_members_as_percent_of_their_mean_size": 22.2}}}, {"quantity": "the level +1/0, in eV over the valence edge of amorphous InGa₃Zn₂O₈", "methods_and_checks": ["Plane-wave PAW DFT, with waves that fade out about a cutoff of 510 eV and end at 561, the one k-point (¼, ¼, ¼) and 0.01 eV of Gaussian smearing. The meta-GGA r²SCAN and the screened hybrid HSE06 each relaxed all the atoms, at a fixed lattice. Each cell is a periodic stack of 200 to 350 atoms or so, and a charge's images are corrected for in a model of layered dielectrics. Each charge has the lowest form that a search found near that site with the charge kept at the defect. Where a level lies outside the stack's gap, one of its charges is only metastable, and may lie several eV over a form that gives its carrier to the bands. A layer's band edges are calculated apart, in the same functional on a k-mesh, and lined up by the potential at its inner atoms. They are the bulk material's, and lack a thin layer's confinement, though a monolayer's are those of the lone sheet. A crystal's have r²SCAN's shift from spin–orbit coupling, which nothing else has, and a glass's lie in the tails of its bands. Against 10 measured levels of dangling bonds at Si and SiC under SiO₂, HSE06 was 0.58 eV off on average (28% of the gap). That failed our check, as it did no better between like cases than predicting no change. On Si its +1/0 levels were on average 0.31 eV too low (28%), and its 0/−1 levels 0.13 eV too high (12%). On SiC those of a C adatom over a second-layer C, which may not be the measured centre, were 2.01 eV too high (62%). Against 46 measured levels of main-group defects in bulk crystals, placed in the middle of such stacks' channels, HSE06 gave a value for 43, and was 0.13 eV off on average (7% of the gap). That missed our marks, but beat predicting no change between like cases. Against 24 measured levels of transition metals placed likewise, HSE06 was 0.18 eV off on average (13% of the gap). That passed our check. Against 9 measured levels in insulators, which are less surely assigned, HSE06 gave a value for 7, and was 0.54 eV off on average (8% of the insulator's calculated gap), mostly too low. That missed our marks, but beat predicting no change between like cases. Against 36 measured valence offsets at insulators, HSE06 was 0.73 eV off on average (36% of their size), mostly too low. That missed our marks, but beat predicting no change between like cases. HSE06's isotropic hyperfine couplings were a median of 22% from 9 measured ones. That missed our marks, but beat predicting no change between like cases."], "members": [{"member": "Cu in place of Ga, 0.5 Å into the amorphous InGa₃Zn₂O₈ from interface 2, amorphous InGa₃Zn₂O₈ over amorphous HfO₂ (at Ga31, which was bonded to four O)", "note": "In HSE06 these two charges are never the lowest together. In HSE06 these atoms have left their sites in the clean stack, by up to 1.7 Å: in charge +2, O75. The energies and levels of such a charge include that rearrangement. In charge 0 the atoms ended in different forms in HSE06 and r²SCAN, so part of their difference is one of structure. In HSE06's charge +2 and +1 the stack's own anions have bonded to each other (O61–O75), which takes two holes. A level that makes such a bond may be the stack's own, and the search reaches it beside only some defects.", "HSE06": 2.04, "HISS": 2.84, "TASK": 0.31, "r²SCAN": 0.44}, {"member": "Fe in place of Ga, 0.6 Å into the amorphous InGa₃Zn₂O₈ from interface 2, amorphous InGa₃Zn₂O₈ over amorphous HfO₂ (at Ga31, which was bonded to four O)", "HSE06": 0.58, "HISS": 0.71, "TASK": -0.16, "r²SCAN": 0.31}, {"member": "Mg in place of Ga, 0.5 Å into the amorphous InGa₃Zn₂O₈ from interface 2, amorphous InGa₃Zn₂O₈ over amorphous HfO₂ (at Ga31, which was bonded to four O)", "note": "In HSE06 these two charges are never the lowest together. In HSE06's charge +1 the stack's own anions have bonded to each other (O61–O75), which takes two holes. A level that makes such a bond may be the stack's own, and the search reaches it beside only some defects.", "HSE06": 1.83, "HISS": 2.47, "TASK": 0.63, "r²SCAN": 0.67}, {"member": "Sn in place of Ga, 0.4 Å into the amorphous InGa₃Zn₂O₈ from interface 2, amorphous InGa₃Zn₂O₈ over amorphous HfO₂ (at Ga31, which was bonded to four O)", "note": "In HSE06 these two charges are never the lowest together. A cell of twice the area moves HSE06's energy of charge −1 by -0.31 eV, so the values aren't converged to better than that. In a cell of twice the area, charge −1 relaxed to other bonds, which is part of its change there.", "HSE06": 3.38, "HISS": 4.08, "TASK": 2.92}, {"member": "Ti in place of Ga, 0.5 Å into the amorphous InGa₃Zn₂O₈ from interface 2, amorphous InGa₃Zn₂O₈ over amorphous HfO₂ (at Ga31, which was bonded to four O)", "note": "In HSE06's charge +1 and 0 the stack has rebonded well beyond the defect, and an atom over 5 Å away has moved by over 1 Å. Its energy and levels include that rearrangement. In HSE06's charge +1 and 0 the atoms that have moved or rebonded reach nearly or right across the cell, so that form may need its own periodic images. ", "HSE06": 3.71, "HISS": 3.93, "TASK": 3.25}, {"member": "W in place of Ga, 0.9 Å into the amorphous InGa₃Zn₂O₈ from interface 2, amorphous InGa₃Zn₂O₈ over amorphous HfO₂ (at Ga31, which was bonded to four O)", "note": "In HSE06 these two charges are never the lowest together. In HSE06 these atoms have left their sites in the clean stack, by up to 1.9 Å: in charge +3, O75 and O234; in charge +2, O234. The energies and levels of such a charge include that rearrangement. In HSE06's charge +3 the atoms that have moved or rebonded reach nearly or right across the cell, so that form may need its own periodic images. A cell of twice the area gave no check of it. In a cell of twice the area, charge −1 didn't stay at the defect or gave no result, so it may be bound only by the small cell.", "HSE06": 3.27, "HISS": 3.78, "TASK": 2.6, "r²SCAN": 2.43}], "agreement": {"margin": 0.05, "HISS against HSE06": {"on_each_member's_sign": {"agree": 6, "disagree": 0}, "on_each_pair's_order": {"agree": 14, "disagree": 1}, "mean_difference": 0.5, "mean_absolute_difference_as_percent_of_the_mean_size": 20.3, "mean_absolute_difference_in_changes_between_members_as_percent_of_their_mean_size": 22.9}, "TASK against HSE06": {"on_each_member's_sign": {"agree": 5, "disagree": 1}, "on_each_pair's_order": {"agree": 14, "disagree": 1}, "mean_difference": -0.877, "mean_absolute_difference_as_percent_of_the_mean_size": 35.5, "mean_absolute_difference_in_changes_between_members_as_percent_of_their_mean_size": 40.1}, "r²SCAN against HSE06": {"on_each_member's_sign": {"agree": 4, "disagree": 0}, "on_each_pair's_order": {"agree": 5, "disagree": 1}, "mean_difference": -0.968, "mean_absolute_difference_as_percent_of_the_mean_size": 50.1, "mean_absolute_difference_in_changes_between_members_as_percent_of_their_mean_size": 52.1}}}, {"quantity": "the level +1/−1, in eV over the valence edge of amorphous InGa₃Zn₂O₈", "methods_and_checks": ["Plane-wave PAW DFT, with waves that fade out about a cutoff of 510 eV and end at 561, the one k-point (¼, ¼, ¼) and 0.01 eV of Gaussian smearing. The meta-GGA r²SCAN and the screened hybrid HSE06 each relaxed all the atoms, at a fixed lattice. Each cell is a periodic stack of 200 to 350 atoms or so, and a charge's images are corrected for in a model of layered dielectrics. Each charge has the lowest form that a search found near that site with the charge kept at the defect. Where a level lies outside the stack's gap, one of its charges is only metastable, and may lie several eV over a form that gives its carrier to the bands. A layer's band edges are calculated apart, in the same functional on a k-mesh, and lined up by the potential at its inner atoms. They are the bulk material's, and lack a thin layer's confinement, though a monolayer's are those of the lone sheet. A crystal's have r²SCAN's shift from spin–orbit coupling, which nothing else has, and a glass's lie in the tails of its bands. Against 10 measured levels of dangling bonds at Si and SiC under SiO₂, HSE06 was 0.58 eV off on average (28% of the gap). That failed our check, as it did no better between like cases than predicting no change. On Si its +1/0 levels were on average 0.31 eV too low (28%), and its 0/−1 levels 0.13 eV too high (12%). On SiC those of a C adatom over a second-layer C, which may not be the measured centre, were 2.01 eV too high (62%). Against 46 measured levels of main-group defects in bulk crystals, placed in the middle of such stacks' channels, HSE06 gave a value for 43, and was 0.13 eV off on average (7% of the gap). That missed our marks, but beat predicting no change between like cases. Against 24 measured levels of transition metals placed likewise, HSE06 was 0.18 eV off on average (13% of the gap). That passed our check. Against 9 measured levels in insulators, which are less surely assigned, HSE06 gave a value for 7, and was 0.54 eV off on average (8% of the insulator's calculated gap), mostly too low. That missed our marks, but beat predicting no change between like cases. Against 36 measured valence offsets at insulators, HSE06 was 0.73 eV off on average (36% of their size), mostly too low. That missed our marks, but beat predicting no change between like cases. HSE06's isotropic hyperfine couplings were a median of 22% from 9 measured ones. That missed our marks, but beat predicting no change between like cases."], "members": [{"member": "Cu in place of Ga, 0.5 Å into the amorphous InGa₃Zn₂O₈ from interface 2, amorphous InGa₃Zn₂O₈ over amorphous HfO₂ (at Ga31, which was bonded to four O)", "note": "In HSE06 these atoms have left their sites in the clean stack, by up to 1.7 Å: in charge +2, O75. The energies and levels of such a charge include that rearrangement. In charge 0 the atoms ended in different forms in HSE06 and r²SCAN, so part of their difference is one of structure. In HSE06's charge +2 and +1 the stack's own anions have bonded to each other (O61–O75), which takes two holes. A level that makes such a bond may be the stack's own, and the search reaches it beside only some defects.", "HSE06": 1.4, "HISS": 1.94, "TASK": 0.35, "r²SCAN": 0.44}, {"member": "Mg in place of Ga, 0.5 Å into the amorphous InGa₃Zn₂O₈ from interface 2, amorphous InGa₃Zn₂O₈ over amorphous HfO₂ (at Ga31, which was bonded to four O)", "note": "In HSE06's charge +1 the stack's own anions have bonded to each other (O61–O75), which takes two holes. A level that makes such a bond may be the stack's own, and the search reaches it beside only some defects.", "HSE06": 1.42, "HISS": 1.95, "TASK": 0.37, "r²SCAN": 0.45}, {"member": "Sn in place of Ga, 0.4 Å into the amorphous InGa₃Zn₂O₈ from interface 2, amorphous InGa₃Zn₂O₈ over amorphous HfO₂ (at Ga31, which was bonded to four O)", "note": "A cell of twice the area moves HSE06's energy of charge −1 by -0.31 eV, so the values aren't converged to better than that. In a cell of twice the area, charge −1 relaxed to other bonds, which is part of its change there.", "HSE06": 3.14, "HISS": 3.8, "TASK": 2.65}], "agreement": {"margin": 0.05, "HISS against HSE06": {"on_each_member's_sign": {"agree": 3, "disagree": 0}, "on_each_pair's_order": {"agree": 2, "disagree": 0, "too_close_to_tell": 1}, "mean_difference": 0.577, "mean_absolute_difference_as_percent_of_the_mean_size": 29.0, "mean_absolute_difference_in_changes_between_members_as_percent_of_their_mean_size": 7.5}, "TASK against HSE06": {"on_each_member's_sign": {"agree": 3, "disagree": 0}, "on_each_pair's_order": {"agree": 2, "disagree": 0, "too_close_to_tell": 1}, "mean_difference": -0.863, "mean_absolute_difference_as_percent_of_the_mean_size": 43.5, "mean_absolute_difference_in_changes_between_members_as_percent_of_their_mean_size": 32.2}, "r²SCAN against HSE06": {"on_each_member's_sign": {"agree": 2, "disagree": 0}, "on_each_pair's_order": {"agree": 0, "disagree": 0, "too_close_to_tell": 1}, "mean_difference": -0.965, "mean_absolute_difference_as_percent_of_the_mean_size": 68.4, "mean_absolute_difference_in_changes_between_members_as_percent_of_their_mean_size": null}}}, {"quantity": "the level 0/−1, in eV over the valence edge of amorphous InGa₃Zn₂O₈", "methods_and_checks": ["Plane-wave PAW DFT, with waves that fade out about a cutoff of 510 eV and end at 561, the one k-point (¼, ¼, ¼) and 0.01 eV of Gaussian smearing. The meta-GGA r²SCAN and the screened hybrid HSE06 each relaxed all the atoms, at a fixed lattice. Each cell is a periodic stack of 200 to 350 atoms or so, and a charge's images are corrected for in a model of layered dielectrics. Each charge has the lowest form that a search found near that site with the charge kept at the defect. Where a level lies outside the stack's gap, one of its charges is only metastable, and may lie several eV over a form that gives its carrier to the bands. A layer's band edges are calculated apart, in the same functional on a k-mesh, and lined up by the potential at its inner atoms. They are the bulk material's, and lack a thin layer's confinement, though a monolayer's are those of the lone sheet. A crystal's have r²SCAN's shift from spin–orbit coupling, which nothing else has, and a glass's lie in the tails of its bands. Against 10 measured levels of dangling bonds at Si and SiC under SiO₂, HSE06 was 0.58 eV off on average (28% of the gap). That failed our check, as it did no better between like cases than predicting no change. On Si its +1/0 levels were on average 0.31 eV too low (28%), and its 0/−1 levels 0.13 eV too high (12%). On SiC those of a C adatom over a second-layer C, which may not be the measured centre, were 2.01 eV too high (62%). Against 46 measured levels of main-group defects in bulk crystals, placed in the middle of such stacks' channels, HSE06 gave a value for 43, and was 0.13 eV off on average (7% of the gap). That missed our marks, but beat predicting no change between like cases. Against 24 measured levels of transition metals placed likewise, HSE06 was 0.18 eV off on average (13% of the gap). That passed our check. Against 9 measured levels in insulators, which are less surely assigned, HSE06 gave a value for 7, and was 0.54 eV off on average (8% of the insulator's calculated gap), mostly too low. That missed our marks, but beat predicting no change between like cases. Against 36 measured valence offsets at insulators, HSE06 was 0.73 eV off on average (36% of their size), mostly too low. That missed our marks, but beat predicting no change between like cases. HSE06's isotropic hyperfine couplings were a median of 22% from 9 measured ones. That missed our marks, but beat predicting no change between like cases."], "members": [{"member": "Cu in place of Ga, 0.5 Å into the amorphous InGa₃Zn₂O₈ from interface 2, amorphous InGa₃Zn₂O₈ over amorphous HfO₂ (at Ga31, which was bonded to four O)", "note": "In HSE06 these two charges are never the lowest together. In HSE06 these atoms have left their sites in the clean stack, by up to 1.7 Å: in charge +2, O75. The energies and levels of such a charge include that rearrangement. In charge 0 the atoms ended in different forms in HSE06 and r²SCAN, so part of their difference is one of structure. In HSE06's charge +2 and +1 the stack's own anions have bonded to each other (O61–O75), which takes two holes. A level that makes such a bond may be the stack's own, and the search reaches it beside only some defects.", "HSE06": 0.77, "HISS": 1.05, "TASK": 0.4, "r²SCAN": 0.44}, {"member": "Fe in place of Ga, 0.6 Å into the amorphous InGa₃Zn₂O₈ from interface 2, amorphous InGa₃Zn₂O₈ over amorphous HfO₂ (at Ga31, which was bonded to four O)", "HSE06": 2.64, "HISS": 2.84, "TASK": 2.68, "r²SCAN": 2.11}, {"member": "Mg in place of Ga, 0.5 Å into the amorphous InGa₃Zn₂O₈ from interface 2, amorphous InGa₃Zn₂O₈ over amorphous HfO₂ (at Ga31, which was bonded to four O)", "note": "In HSE06 these two charges are never the lowest together. In HSE06's charge +1 the stack's own anions have bonded to each other (O61–O75), which takes two holes. A level that makes such a bond may be the stack's own, and the search reaches it beside only some defects.", "HSE06": 1.0, "HISS": 1.43, "TASK": 0.1, "r²SCAN": 0.24}, {"member": "Sn in place of Ga, 0.4 Å into the amorphous InGa₃Zn₂O₈ from interface 2, amorphous InGa₃Zn₂O₈ over amorphous HfO₂ (at Ga31, which was bonded to four O)", "note": "In HSE06 these two charges are never the lowest together. A cell of twice the area moves HSE06's energy of charge −1 by -0.31 eV, so the values aren't converged to better than that. In a cell of twice the area, charge −1 relaxed to other bonds, which is part of its change there.", "HSE06": 2.9, "HISS": 3.52, "TASK": 2.39}, {"member": "W in place of Ga, 0.9 Å into the amorphous InGa₃Zn₂O₈ from interface 2, amorphous InGa₃Zn₂O₈ over amorphous HfO₂ (at Ga31, which was bonded to four O)", "note": "In HSE06 these atoms have left their sites in the clean stack, by up to 1.9 Å: in charge +3, O75 and O234; in charge +2, O234. The energies and levels of such a charge include that rearrangement. In HSE06's charge +3 the atoms that have moved or rebonded reach nearly or right across the cell, so that form may need its own periodic images. A cell of twice the area gave no check of it. In a cell of twice the area, charge −1 didn't stay at the defect or gave no result, so it may be bound only by the small cell.", "HSE06": 4.2, "HISS": 5.05, "TASK": 3.53}], "agreement": {"margin": 0.05, "HISS against HSE06": {"on_each_member's_sign": {"agree": 5, "disagree": 0}, "on_each_pair's_order": {"agree": 10, "disagree": 0}, "mean_difference": 0.476, "mean_absolute_difference_as_percent_of_the_mean_size": 20.7, "mean_absolute_difference_in_changes_between_members_as_percent_of_their_mean_size": 18.7}, "TASK against HSE06": {"on_each_member's_sign": {"agree": 5, "disagree": 0}, "on_each_pair's_order": {"agree": 8, "disagree": 2}, "mean_difference": -0.482, "mean_absolute_difference_as_percent_of_the_mean_size": 21.6, "mean_absolute_difference_in_changes_between_members_as_percent_of_their_mean_size": 24.9}, "r²SCAN against HSE06": {"on_each_member's_sign": {"agree": 3, "disagree": 0}, "on_each_pair's_order": {"agree": 2, "disagree": 1}, "mean_difference": -0.54, "mean_absolute_difference_as_percent_of_the_mean_size": 36.7, "mean_absolute_difference_in_changes_between_members_as_percent_of_their_mean_size": 23.0}}}, {"quantity": "the formation energy of charge +2, in eV, with atoms exchanged with their elements and the Fermi level at the valence edge of amorphous InGa₃Zn₂O₈", "methods_and_checks": ["Plane-wave PAW DFT, with waves that fade out about a cutoff of 510 eV and end at 561, the one k-point (¼, ¼, ¼) and 0.01 eV of Gaussian smearing. The meta-GGA r²SCAN and the screened hybrid HSE06 each relaxed all the atoms, at a fixed lattice. Each cell is a periodic stack of 200 to 350 atoms or so, and a charge's images are corrected for in a model of layered dielectrics. Each charge has the lowest form that a search found near that site with the charge kept at the defect. Where a level lies outside the stack's gap, one of its charges is only metastable, and may lie several eV over a form that gives its carrier to the bands. A layer's band edges are calculated apart, in the same functional on a k-mesh, and lined up by the potential at its inner atoms. They are the bulk material's, and lack a thin layer's confinement, though a monolayer's are those of the lone sheet. A crystal's have r²SCAN's shift from spin–orbit coupling, which nothing else has, and a glass's lie in the tails of its bands. Against 10 measured levels of dangling bonds at Si and SiC under SiO₂, HSE06 was 0.58 eV off on average (28% of the gap). That failed our check, as it did no better between like cases than predicting no change. On Si its +1/0 levels were on average 0.31 eV too low (28%), and its 0/−1 levels 0.13 eV too high (12%). On SiC those of a C adatom over a second-layer C, which may not be the measured centre, were 2.01 eV too high (62%). Against 46 measured levels of main-group defects in bulk crystals, placed in the middle of such stacks' channels, HSE06 gave a value for 43, and was 0.13 eV off on average (7% of the gap). That missed our marks, but beat predicting no change between like cases. Against 24 measured levels of transition metals placed likewise, HSE06 was 0.18 eV off on average (13% of the gap). That passed our check. Against 9 measured levels in insulators, which are less surely assigned, HSE06 gave a value for 7, and was 0.54 eV off on average (8% of the insulator's calculated gap), mostly too low. That missed our marks, but beat predicting no change between like cases. Against 36 measured valence offsets at insulators, HSE06 was 0.73 eV off on average (36% of their size), mostly too low. That missed our marks, but beat predicting no change between like cases. HSE06's isotropic hyperfine couplings were a median of 22% from 9 measured ones. That missed our marks, but beat predicting no change between like cases."], "members": [{"member": "Cu in place of Ga, 0.5 Å into the amorphous InGa₃Zn₂O₈ from interface 2, amorphous InGa₃Zn₂O₈ over amorphous HfO₂ (at Ga31, which was bonded to four O)", "note": "In HSE06 these atoms have left their sites in the clean stack, by up to 1.7 Å: in charge +2, O75. The energies and levels of such a charge include that rearrangement. In charge 0 the atoms ended in different forms in HSE06 and r²SCAN, so part of their difference is one of structure. In HSE06's charge +2 and +1 the stack's own anions have bonded to each other (O61–O75), which takes two holes. A level that makes such a bond may be the stack's own, and the search reaches it beside only some defects.", "HSE06": 2.34, "HISS": 1.77, "r²SCAN": 3.89}, {"member": "W in place of Ga, 0.9 Å into the amorphous InGa₃Zn₂O₈ from interface 2, amorphous InGa₃Zn₂O₈ over amorphous HfO₂ (at Ga31, which was bonded to four O)", "note": "In HSE06 these atoms have left their sites in the clean stack, by up to 1.9 Å: in charge +3, O75 and O234; in charge +2, O234. The energies and levels of such a charge include that rearrangement. In HSE06's charge +3 the atoms that have moved or rebonded reach nearly or right across the cell, so that form may need its own periodic images. A cell of twice the area gave no check of it. In a cell of twice the area, charge −1 didn't stay at the defect or gave no result, so it may be bound only by the small cell.", "HSE06": -4.29, "HISS": -5.51, "r²SCAN": -2.53}], "agreement": {"margin": 0.05, "all methods": {"on_each_member's_sign": {"agree": 2, "disagree": 0}, "on_each_pair's_order": {"agree": 1, "disagree": 0}}, "HISS against HSE06": {"on_each_member's_sign": {"agree": 2, "disagree": 0}, "on_each_pair's_order": {"agree": 1, "disagree": 0}, "mean_difference": -0.895, "mean_absolute_difference_as_percent_of_the_mean_size": 27.0, "mean_absolute_difference_in_changes_between_members_as_percent_of_their_mean_size": 9.8}, "r²SCAN against HSE06": {"on_each_member's_sign": {"agree": 2, "disagree": 0}, "on_each_pair's_order": {"agree": 1, "disagree": 0}, "mean_difference": 1.66, "mean_absolute_difference_as_percent_of_the_mean_size": 49.9, "mean_absolute_difference_in_changes_between_members_as_percent_of_their_mean_size": 3.2}}}, {"quantity": "the formation energy of charge +1, in eV, with atoms exchanged with their elements and the Fermi level at the valence edge of amorphous InGa₃Zn₂O₈", "methods_and_checks": ["Plane-wave PAW DFT, with waves that fade out about a cutoff of 510 eV and end at 561, the one k-point (¼, ¼, ¼) and 0.01 eV of Gaussian smearing. The meta-GGA r²SCAN and the screened hybrid HSE06 each relaxed all the atoms, at a fixed lattice. Each cell is a periodic stack of 200 to 350 atoms or so, and a charge's images are corrected for in a model of layered dielectrics. Each charge has the lowest form that a search found near that site with the charge kept at the defect. Where a level lies outside the stack's gap, one of its charges is only metastable, and may lie several eV over a form that gives its carrier to the bands. A layer's band edges are calculated apart, in the same functional on a k-mesh, and lined up by the potential at its inner atoms. They are the bulk material's, and lack a thin layer's confinement, though a monolayer's are those of the lone sheet. A crystal's have r²SCAN's shift from spin–orbit coupling, which nothing else has, and a glass's lie in the tails of its bands. Against 10 measured levels of dangling bonds at Si and SiC under SiO₂, HSE06 was 0.58 eV off on average (28% of the gap). That failed our check, as it did no better between like cases than predicting no change. On Si its +1/0 levels were on average 0.31 eV too low (28%), and its 0/−1 levels 0.13 eV too high (12%). On SiC those of a C adatom over a second-layer C, which may not be the measured centre, were 2.01 eV too high (62%). Against 46 measured levels of main-group defects in bulk crystals, placed in the middle of such stacks' channels, HSE06 gave a value for 43, and was 0.13 eV off on average (7% of the gap). That missed our marks, but beat predicting no change between like cases. Against 24 measured levels of transition metals placed likewise, HSE06 was 0.18 eV off on average (13% of the gap). That passed our check. Against 9 measured levels in insulators, which are less surely assigned, HSE06 gave a value for 7, and was 0.54 eV off on average (8% of the insulator's calculated gap), mostly too low. That missed our marks, but beat predicting no change between like cases. Against 36 measured valence offsets at insulators, HSE06 was 0.73 eV off on average (36% of their size), mostly too low. That missed our marks, but beat predicting no change between like cases. HSE06's isotropic hyperfine couplings were a median of 22% from 9 measured ones. That missed our marks, but beat predicting no change between like cases."], "members": [{"member": "Cu in place of Ga, 0.5 Å into the amorphous InGa₃Zn₂O₈ from interface 2, amorphous InGa₃Zn₂O₈ over amorphous HfO₂ (at Ga31, which was bonded to four O)", "note": "In HSE06 these atoms have left their sites in the clean stack, by up to 1.7 Å: in charge +2, O75. The energies and levels of such a charge include that rearrangement. In charge 0 the atoms ended in different forms in HSE06 and r²SCAN, so part of their difference is one of structure. In HSE06's charge +2 and +1 the stack's own anions have bonded to each other (O61–O75), which takes two holes. A level that makes such a bond may be the stack's own, and the search reaches it beside only some defects.", "HSE06": 2.57, "HISS": 2.15, "r²SCAN": 3.85}, {"member": "Fe in place of Ga, 0.6 Å into the amorphous InGa₃Zn₂O₈ from interface 2, amorphous InGa₃Zn₂O₈ over amorphous HfO₂ (at Ga31, which was bonded to four O)", "HSE06": 0.15, "HISS": -0.11, "r²SCAN": 0.99}, {"member": "Ge in place of Ga, 0.6 Å into the amorphous InGa₃Zn₂O₈ from interface 2, amorphous InGa₃Zn₂O₈ over amorphous HfO₂ (at Ga31, which was bonded to four O)", "note": "In HSE06 these atoms have left their sites in the clean stack, by up to 1.6 Å: in charge +1, O203. The energies and levels of such a charge include that rearrangement. In HSE06's charge +1 the stack has rebonded well beyond the defect, and an atom over 5 Å away has moved by over 1 Å. Its energy and levels include that rearrangement. In HSE06's charge +1 the atoms that have moved or rebonded reach nearly or right across the cell, so that form may need its own periodic images. ", "HSE06": -1.72, "HISS": -2.17, "r²SCAN": -0.77}, {"member": "Hf in place of Ga, 0.7 Å into the amorphous InGa₃Zn₂O₈ from interface 2, amorphous InGa₃Zn₂O₈ over amorphous HfO₂ (at Ga31, which was bonded to four O)", "HSE06": -6.63, "HISS": -7.43, "r²SCAN": -5.82}, {"member": "Mg in place of Ga, 0.5 Å into the amorphous InGa₃Zn₂O₈ from interface 2, amorphous InGa₃Zn₂O₈ over amorphous HfO₂ (at Ga31, which was bonded to four O)", "note": "In HSE06's charge +1 the stack's own anions have bonded to each other (O61–O75), which takes two holes. A level that makes such a bond may be the stack's own, and the search reaches it beside only some defects.", "HSE06": -1.75, "HISS": -2.32}, {"member": "Si in place of Ga, 0.6 Å into the amorphous InGa₃Zn₂O₈ from interface 2, amorphous InGa₃Zn₂O₈ over amorphous HfO₂ (at Ga31, which was bonded to four O)", "HSE06": -4.94, "HISS": -5.62, "r²SCAN": -4.0}, {"member": "Sn in place of Ga, 0.4 Å into the amorphous InGa₃Zn₂O₈ from interface 2, amorphous InGa₃Zn₂O₈ over amorphous HfO₂ (at Ga31, which was bonded to four O)", "note": "A cell of twice the area moves HSE06's energy of charge −1 by -0.31 eV, so the values aren't converged to better than that. In a cell of twice the area, charge −1 relaxed to other bonds, which is part of its change there.", "HSE06": -0.66, "HISS": -1.13, "r²SCAN": 0.07}, {"member": "Ti in place of Ga, 0.5 Å into the amorphous InGa₃Zn₂O₈ from interface 2, amorphous InGa₃Zn₂O₈ over amorphous HfO₂ (at Ga31, which was bonded to four O)", "note": "In HSE06's charge +1 and 0 the stack has rebonded well beyond the defect, and an atom over 5 Å away has moved by over 1 Å. Its energy and levels include that rearrangement. In HSE06's charge +1 and 0 the atoms that have moved or rebonded reach nearly or right across the cell, so that form may need its own periodic images. ", "HSE06": -5.97, "HISS": -6.72, "r²SCAN": -5.0}, {"member": "W in place of Ga, 0.9 Å into the amorphous InGa₃Zn₂O₈ from interface 2, amorphous InGa₃Zn₂O₈ over amorphous HfO₂ (at Ga31, which was bonded to four O)", "note": "In HSE06 these atoms have left their sites in the clean stack, by up to 1.9 Å: in charge +3, O75 and O234; in charge +2, O234. The energies and levels of such a charge include that rearrangement. In HSE06's charge +3 the atoms that have moved or rebonded reach nearly or right across the cell, so that form may need its own periodic images. A cell of twice the area gave no check of it. In a cell of twice the area, charge −1 didn't stay at the defect or gave no result, so it may be bound only by the small cell.", "HSE06": -0.64, "HISS": -1.09, "r²SCAN": 0.08}]}, {"quantity": "the formation energy of charge −1, in eV, with atoms exchanged with their elements and the Fermi level at the valence edge of amorphous InGa₃Zn₂O₈", "methods_and_checks": ["Plane-wave PAW DFT, with waves that fade out about a cutoff of 510 eV and end at 561, the one k-point (¼, ¼, ¼) and 0.01 eV of Gaussian smearing. The meta-GGA r²SCAN and the screened hybrid HSE06 each relaxed all the atoms, at a fixed lattice. Each cell is a periodic stack of 200 to 350 atoms or so, and a charge's images are corrected for in a model of layered dielectrics. Each charge has the lowest form that a search found near that site with the charge kept at the defect. Where a level lies outside the stack's gap, one of its charges is only metastable, and may lie several eV over a form that gives its carrier to the bands. A layer's band edges are calculated apart, in the same functional on a k-mesh, and lined up by the potential at its inner atoms. They are the bulk material's, and lack a thin layer's confinement, though a monolayer's are those of the lone sheet. A crystal's have r²SCAN's shift from spin–orbit coupling, which nothing else has, and a glass's lie in the tails of its bands. Against 10 measured levels of dangling bonds at Si and SiC under SiO₂, HSE06 was 0.58 eV off on average (28% of the gap). That failed our check, as it did no better between like cases than predicting no change. On Si its +1/0 levels were on average 0.31 eV too low (28%), and its 0/−1 levels 0.13 eV too high (12%). On SiC those of a C adatom over a second-layer C, which may not be the measured centre, were 2.01 eV too high (62%). Against 46 measured levels of main-group defects in bulk crystals, placed in the middle of such stacks' channels, HSE06 gave a value for 43, and was 0.13 eV off on average (7% of the gap). That missed our marks, but beat predicting no change between like cases. Against 24 measured levels of transition metals placed likewise, HSE06 was 0.18 eV off on average (13% of the gap). That passed our check. Against 9 measured levels in insulators, which are less surely assigned, HSE06 gave a value for 7, and was 0.54 eV off on average (8% of the insulator's calculated gap), mostly too low. That missed our marks, but beat predicting no change between like cases. Against 36 measured valence offsets at insulators, HSE06 was 0.73 eV off on average (36% of their size), mostly too low. That missed our marks, but beat predicting no change between like cases. HSE06's isotropic hyperfine couplings were a median of 22% from 9 measured ones. That missed our marks, but beat predicting no change between like cases."], "members": [{"member": "Cu in place of Ga, 0.5 Å into the amorphous InGa₃Zn₂O₈ from interface 2, amorphous InGa₃Zn₂O₈ over amorphous HfO₂ (at Ga31, which was bonded to four O)", "note": "In HSE06 these atoms have left their sites in the clean stack, by up to 1.7 Å: in charge +2, O75. The energies and levels of such a charge include that rearrangement. In charge 0 the atoms ended in different forms in HSE06 and r²SCAN, so part of their difference is one of structure. In HSE06's charge +2 and +1 the stack's own anions have bonded to each other (O61–O75), which takes two holes. A level that makes such a bond may be the stack's own, and the search reaches it beside only some defects.", "HSE06": 5.38, "HISS": 6.03, "r²SCAN": 4.73}, {"member": "Fe in place of Ga, 0.6 Å into the amorphous InGa₃Zn₂O₈ from interface 2, amorphous InGa₃Zn₂O₈ over amorphous HfO₂ (at Ga31, which was bonded to four O)", "HSE06": 3.38, "HISS": 3.45, "r²SCAN": 3.4}, {"member": "Mg in place of Ga, 0.5 Å into the amorphous InGa₃Zn₂O₈ from interface 2, amorphous InGa₃Zn₂O₈ over amorphous HfO₂ (at Ga31, which was bonded to four O)", "note": "In HSE06's charge +1 the stack's own anions have bonded to each other (O61–O75), which takes two holes. A level that makes such a bond may be the stack's own, and the search reaches it beside only some defects.", "HSE06": 1.08, "HISS": 1.58, "r²SCAN": 0.08}, {"member": "Sn in place of Ga, 0.4 Å into the amorphous InGa₃Zn₂O₈ from interface 2, amorphous InGa₃Zn₂O₈ over amorphous HfO₂ (at Ga31, which was bonded to four O)", "note": "A cell of twice the area moves HSE06's energy of charge −1 by -0.31 eV, so the values aren't converged to better than that. In a cell of twice the area, charge −1 relaxed to other bonds, which is part of its change there.", "HSE06": 5.62, "HISS": 6.47}, {"member": "W in place of Ga, 0.9 Å into the amorphous InGa₃Zn₂O₈ from interface 2, amorphous InGa₃Zn₂O₈ over amorphous HfO₂ (at Ga31, which was bonded to four O)", "note": "In HSE06 these atoms have left their sites in the clean stack, by up to 1.9 Å: in charge +3, O75 and O234; in charge +2, O234. The energies and levels of such a charge include that rearrangement. In HSE06's charge +3 the atoms that have moved or rebonded reach nearly or right across the cell, so that form may need its own periodic images. A cell of twice the area gave no check of it. In a cell of twice the area, charge −1 didn't stay at the defect or gave no result, so it may be bound only by the small cell.", "HSE06": 6.83, "HISS": 7.74}], "agreement": {"margin": 0.05, "all methods": {"on_each_member's_sign": {"agree": 5, "disagree": 0}, "on_each_pair's_order": {"agree": 10, "disagree": 0}}, "HISS against HSE06": {"on_each_member's_sign": {"agree": 5, "disagree": 0}, "on_each_pair's_order": {"agree": 10, "disagree": 0}, "mean_difference": 0.596, "mean_absolute_difference_as_percent_of_the_mean_size": 13.4, "mean_absolute_difference_in_changes_between_members_as_percent_of_their_mean_size": 14.8}, "r²SCAN against HSE06": {"on_each_member's_sign": {"agree": 3, "disagree": 0}, "on_each_pair's_order": {"agree": 3, "disagree": 0}, "mean_difference": -0.543, "mean_absolute_difference_as_percent_of_the_mean_size": 17.0, "mean_absolute_difference_in_changes_between_members_as_percent_of_their_mean_size": 23.7}}}]}